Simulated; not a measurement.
{"title": "On amorphous HfO₂ with 6.7 F per nm², one Hf atom takes 2 C₂H₅ in exchange for the surface's halide", "sort": "ligand exchange", "process": "A model of a step in thermal atomic layer etching. Materials and reagents are varied systematically, so this pair needn't be a known or workable etch.", "surface": "amorphous HfO₂ with 6.7 F per nm². The reacting atom is one of the top Hf atoms, chosen for its bonds to F. As prepared it has 5 F and 1 O as neighbours, of which 1 F is terminal. But the starting surface here is a rebuilt form that a search found, 0.21 eV below the prepared one in r²SCAN+rVV10, in which the Hf atom has 5 F and 1 O as neighbours. An O and an F beside that atom have traded sites.", "notation": "Each energy is that of its equation's right side less the left, so it's negative where energy is released. What isn't in square brackets is a gas.", "series": [{"series": "On fluorides and fluorinated surfaces, a metal atom takes 2 C₂H₅ in exchange for the surface's halide", "what_changes": "the surface", "here": "amorphous HfO₂ with 6.7 F per nm²"}, {"series": "On surfaces of HfO₂ that end in a halide, a metal atom takes 2 C₂H₅ in exchange for the surface's halide", "what_changes": "the face or the site", "here": "amorphous HfO₂ with 6.7 F per nm²"}, {"series": "On amorphous HfO₂ with 6.7 F per nm², one Hf atom takes 2 of an anionic ligand in exchange for the surface's halide", "what_changes": "the ligand", "here": "C₂H₅"}, {"series": "On amorphous HfO₂ with 6.7 F per nm², one Hf atom takes one C₂H₅ after another", "what_changes": "their number", "here": 2}], "method": {"slab": "The slab was cut from a glass that the learned potential PET-MAD-S 1.6 quenched from the melt, and that r²SCAN+rVV10 relaxed to zero stress. Its lower part is held, and carries three split water molecules. That potential placed the water, and annealed the slab, and r²SCAN+rVV10 then chose among several forms. The top's F atoms took the places of the hydroxyls from four split water molecules. For this record DFT relaxed all but the 49 held atoms of the slab's 97 (Hf₂₈H₆O₅₅F₈), in a periodic cell of 11.05 by 10.82 Å at 92° (1.19 nm²) that is 32.5 Å high.", "dft": "Plane-wave PAW DFT in our DFT code, with a cutoff of 570 eV (around which the plane waves fade out), the Γ point alone, Gaussian smearing of 0.02 eV and a dipole correction. Each gas is one molecule in a box, at the same cutoff. Structures were converged on r²SCAN+rVV10's own forces, to 0.03 eV/Å unless a doubt says otherwise, by our optimiser, in which a learned potential only chooses the next point. Each energy is then a single point with a search for lower electronic states, magnetic ones included. The values in HSE06-D3(BJ), rev-vdW-DF2, RPBE and ωB97M-V are such single points on r²SCAN+rVV10's structures, and not those methods' own minima or saddles. RPBE has no dispersion term, so can put a state that dispersion binds, as it does a large adsorbed molecule, far too high.", "search": "Each changed surface was searched with the potential PET-MAD-S 1.6, learned from r²SCAN without spin, with D3(BJ) added, in 144 to 528 relaxations from random starts, short hot dynamics, ligands placed anew and hops of anions. Only forms in which every ligand is whole and bonded to the reacting atom, and no other metal atom has moved by over 1.6 Å, were counted. Those counts include a deeper search, from new starts and with more moves of anions, for the surface with 2 C₂H₅ on its Hf atom and 2 F fewer and the surface without its Hf atom and 4 F. The vacancy was also searched without the limit on moves, which gained 0.1 eV at most. More starts were then made from these states' forms and their relatives' (with other ligands, or more or fewer, on this slab or a like one), and most were first relaxed and ranked with a second learned potential. Such a start led DFT to the given form of [the starting surface] and [the surface with 1 C₂H₅ on its Hf atom and 1 F fewer]. This record's counts and times leave out that ranking, and the starts that weren't kept. Molecules' shapes and spins were searched with the learned potential OrbMol-v2. DFT relaxed the lowest one or few of each, and its own lowest is given. A lower form may exist."}, "known_errors": ["This sort missed our check against the temperatures at which chlorosilanes and TiCl₄ begin to etch fluoride powders, which tests only an order. Over 17 cases, the energy of an atom's whole removal from one flat face in r²SCAN+rVV10 put 28 of 38 like pairs (74%) in the measured order, where the mark was 75% and chance gives 50%. Those cases rest on seven slabs, and no other ligand or sort of surface was tested.", "A search with twice the effort and another seed led DFT to a form of one of the changed surfaces over 0.1 eV lower in 11 of 46 repeated cases (by up to 1.33 eV). Those repeats were made without any deeper search. On halides, slabs with 1.5 to 2.1 times the atoms changed 12 cases' energies by 0.076 eV on average (2.1% of their mean size), and by at most 0.22. VASP, on the same structures and where it found the same total moments, changed 26 cases' energies by 0.035 eV on average (1.3% of their mean size), and by at most 0.18. A finer k-mesh changed 24 cases' energies by 0.007 eV on average (0.2% of their mean size), and by at most 0.08.", "With two or more ligands on the atom, one search alone can miss a far lower form. ", "Molecules and crystals passed our check of the changes between like cases, against measured or tabulated enthalpies, which include the vibrations that these energies lack. r²SCAN+rVV10's mean errors, with their shares of the enthalpies' mean size, were 0.17 eV (5%) for 19 sublimations of halides, 0.10 eV (9%) for 13 gaseous dimers and adducts, 0.31 eV (33%) for 9 gas reactions that each exchange two to four F for Cl (half of it from InF₃ alone) and 0.33 eV (35%) for 4 reactions that form gaseous acetylacetonates. In the first two groups its values mostly lie above the enthalpies. On r²SCAN+rVV10's structures the four shares were 4, 8, 50 and 52% in HSE06-D3(BJ); 11, 10, 39 and 46% in rev-vdW-DF2; 43, 42, 41 and 53% in RPBE; 4, 5, 35 and 24% in ωB97M-V.", "Energies are electronic ones, extrapolated to no smearing, with no zero-point, thermal or entropy terms and no spin–orbit coupling. They hold for this slab and coverage, and the slab's size wasn't varied for this case.", "These are differences between minima. No barrier was calculated, nor any decomposition of the ligands, and each gas is the one written molecule, though some would condense or form larger ones."], "doubts": ["This is one patch of 1.2 nm² of one glass, whose sites differ from each other and from other patches'."], "values": [{"quantity": "energy to take up the last ligand from its acid", "definition": "[the surface with 1 C₂H₅ on its Hf atom and 1 F fewer] + C₂H₆ → [the surface with 2 C₂H₅ on its Hf atom and 2 F fewer] + HF", "eV": {"r²SCAN+rVV10": 2.87, "HSE06-D3(BJ)": 2.78, "rev-vdW-DF2": 2.8, "RPBE": 3.48, "ωB97M-V": 2.77}, "agreement": "The 4 methods with dispersion agree on the sign, and span 0.10 eV, or 3% of r²SCAN+rVV10's value. RPBE, without dispersion, has the same sign as r²SCAN+rVV10."}, {"quantity": "energy for the atom to leave with its ligands", "definition": "[the surface with 2 C₂H₅ on its Hf atom and 2 F fewer] → [the surface without its Hf atom and 4 F] + HfF₂(C₂H₅)₂", "eV": {"r²SCAN+rVV10": 4.1, "HSE06-D3(BJ)": 3.85, "rev-vdW-DF2": 3.2, "RPBE": 0.83, "ωB97M-V": 4.3}, "agreement": "The 4 methods with dispersion agree on the sign, and span 1.10 eV, or 27% of r²SCAN+rVV10's value. RPBE, without dispersion, has the same sign as r²SCAN+rVV10."}, {"quantity": "energy for the atom to leave as its plain halide", "definition": "[the starting surface] → [the surface without its Hf atom and 4 F] + HfF₄", "eV": {"r²SCAN+rVV10": 4.53, "HSE06-D3(BJ)": 4.27, "rev-vdW-DF2": 3.63, "RPBE": 1.97, "ωB97M-V": 4.66}, "agreement": "The 4 methods with dispersion agree on the sign, and span 1.03 eV, or 23% of r²SCAN+rVV10's value. RPBE, without dispersion, has the same sign as r²SCAN+rVV10."}, {"quantity": "energy of the whole removal from this site", "definition": "[the starting surface] + 2 C₂H₆ → [the surface without its Hf atom and 4 F] + HfF₂(C₂H₅)₂ + 2 HF", "eV": {"r²SCAN+rVV10": 9.38, "HSE06-D3(BJ)": 8.89, "rev-vdW-DF2": 8.35, "RPBE": 6.8, "ωB97M-V": 9.41}, "agreement": "The 4 methods with dispersion agree on the sign, and span 1.06 eV, or 11% of r²SCAN+rVV10's value. RPBE, without dispersion, has the same sign as r²SCAN+rVV10."}, {"quantity": "energy to take up the last ligand from another reagent", "definition": "[the surface with 1 C₂H₅ on its Hf atom and 1 F fewer] + Zn(C₂H₅)₂ → [the surface with 2 C₂H₅ on its Hf atom and 2 F fewer] + ZnF(C₂H₅)", "eV": {"r²SCAN+rVV10": 1.56, "HSE06-D3(BJ)": 1.56, "rev-vdW-DF2": 1.54, "RPBE": 2.2, "ωB97M-V": 1.51}, "agreement": "The 4 methods with dispersion agree on the sign, and span 0.05 eV, or 3% of r²SCAN+rVV10's value. RPBE, without dispersion, has the same sign as r²SCAN+rVV10."}, {"quantity": "energy of the whole removal from this site by that reagent", "definition": "[the starting surface] + 2 Zn(C₂H₅)₂ → [the surface without its Hf atom and 4 F] + HfF₂(C₂H₅)₂ + 2 ZnF(C₂H₅)", "eV": {"r²SCAN+rVV10": 6.75, "HSE06-D3(BJ)": 6.45, "rev-vdW-DF2": 5.81, "RPBE": 4.23, "ωB97M-V": 6.88}, "agreement": "The 4 methods with dispersion agree on the sign, and span 1.07 eV, or 16% of r²SCAN+rVV10's value. RPBE, without dispersion, has the same sign as r²SCAN+rVV10."}], "notes": ["In the search for the surface with 2 C₂H₅ on its Hf atom and 2 F fewer, the learned potential met a form 0.45 eV below its own lowest, in which a ligand was no longer bonded to the reacting atom, and which DFT didn't calculate. That form was passed over, so the state may be metastable.", "With 2 C₂H₅, 1 of the surface's own O has changed site. That state's energy includes this, on which the methods can differ much.", "Around the vacancy, 1 of the surface's own O has changed site. That state's energy includes this, on which the methods can differ much."], "states": {"about": "All of these are r²SCAN+rVV10's, unless a key names another method. An atom's number is its place in the cell, and a bonded neighbour is any atom within about 1.3 times the sum of the covalent radii. A slab's gap and edges are those of the whole thin slab at its k-points, surface states and underside included, so they aren't the material's own. Where a molecule has no bound empty level, its LUMO is a state of its box. The dipole is the whole cell's, and is positive where its positive end is on top. Numbers differ from state to state. Positions are those of the reacting atom, its ligands and their bonded neighbours, or of the atoms around a vacancy, with the vacuum along +z.", "each": [{"state": "the starting surface", "formula": "Hf₂₈H₆O₅₅F₈", "other_starts_relaxed_by_dft_lie_higher_by_eV": [0.21], "bonded_neighbours_Å": {"Hf55": "F97 1.88, F72 2.07, F94 2.12, F96 2.16, F95 2.20, O81 1.94"}, "bonds_that_tie_it_to_the_surface_Å": {"Hf55": [1.94, 2.07, 2.12, 2.16, 2.2]}, "bader_charges_e": {"Hf55": 2.83}, "gap_eV": {"r²SCAN+rVV10": 4.42, "HSE06-D3(BJ)": 5.53}, "band_edges_from_the_vacuum_eV": {"r²SCAN+rVV10": {"highest_filled": -7.47, "lowest_empty": -3.05}, "HSE06-D3(BJ)": {"highest_filled": -8.19, "lowest_empty": -2.66}}, "dipole_e_Å": -0.63, "positions_Å": "Hf55 4.42 5.08 17.03; F72 5.22 3.18 17.17; O81 6.02 6.02 16.47; F94 3.00 6.65 17.15; F95 2.74 3.65 16.98; F96 3.51 5.46 15.11; F97 4.49 5.29 18.90"}, {"state": "the surface with 1 C₂H₅ on its Hf atom and 1 F fewer", "formula": "Hf₂₈C₂H₁₁O₅₅F₇", "other_starts_relaxed_by_dft_lie_higher_by_eV": [0.16, 0.4, 0.45], "bonded_neighbours_Å": {"Hf55": "O81 1.94, F72 2.06, F94 2.15, F95 2.21, F96 2.21, C97 2.18"}, "bonds_that_tie_it_to_the_surface_Å": {"Hf55": [1.94, 2.06, 2.15, 2.21, 2.21]}, "ligands'_bonds_to_metal_atoms_Å": ["C₂H₅: C97–Hf55 2.18"], "rise_from_its_starting_place_Å": -0.03, "bader_charges_e": {"Hf55": 2.66, "C97": -0.45, "sum over the ligands": -0.47}, "gap_eV": {"r²SCAN+rVV10": 3.74, "HSE06-D3(BJ)": 4.73}, "dipole_e_Å": -0.37}, {"state": "the surface with 2 C₂H₅ on its Hf atom and 2 F fewer", "formula": "Hf₂₈C₄H₁₆O₅₅F₆", "other_starts_relaxed_by_dft_lie_higher_by_eV": [0.01, 0.03, 0.58], "bonded_neighbours_Å": {"Hf55": "O80 1.96, F71 2.05, F95 2.10, F93 2.19, C96 2.22, C103 2.47"}, "bonds_that_tie_it_to_the_surface_Å": {"Hf55": [1.96, 2.05, 2.1, 2.19]}, "ligands'_bonds_to_metal_atoms_Å": ["C₂H₅: C96–Hf55 2.22", "C₂H₅: C103–Hf55 2.47, C103–Hf70 2.36"], "rise_from_its_starting_place_Å": -0.33, "bader_charges_e": {"Hf55": 2.58, "C96": -0.43, "C103": -0.57, "sum over the ligands": -1.06}, "gap_eV": {"r²SCAN+rVV10": 3.87, "HSE06-D3(BJ)": 4.86}, "band_edges_from_the_vacuum_eV": {"r²SCAN+rVV10": {"highest_filled": -5.99, "lowest_empty": -2.11}, "HSE06-D3(BJ)": {"highest_filled": -6.58, "lowest_empty": -1.72}}, "dipole_e_Å": 0.05, "positions_Å": "Hf55 4.67 5.48 16.70; Hf70 7.48 6.60 15.28; F71 5.28 3.52 16.76; O80 3.31 5.16 15.32; F93 3.22 7.08 16.99; F95 5.48 7.17 15.76; C96 3.95 5.22 18.78; C97 4.42 4.03 19.62; H98 2.86 5.20 18.70; H99 4.17 6.17 19.30; H100 4.12 3.08 19.16; H101 3.99 4.04 20.63; H102 5.50 4.00 19.74; C103 7.03 5.70 17.41; C104 7.28 7.09 18.03; H105 7.97 5.15 17.29; H106 6.51 5.08 18.16; H107 7.65 7.85 17.32; H108 8.02 7.07 18.83; H109 6.35 7.52 18.43"}, {"state": "C₂H₆", "formula": "C₂H₆", "bonded_neighbours_Å": {"H1": "C2 1.09"}, "bader_charges_e": {"H1": -0.02, "C2": 0.06}}, {"state": "HF", "formula": "HF", "bonded_neighbours_Å": {"H1": "F2 0.92"}, "bader_charges_e": {"H1": 0.72, "F2": -0.72}}, {"state": "the surface without its Hf atom and 4 F", "formula": "Hf₂₇H₆O₅₅F₄", "other_starts_relaxed_by_dft_lie_higher_by_eV": [0.21, 0.35, 0.42], "bonded_neighbours_Å": {"F92": "Hf82 1.91", "Hf82": "F92 1.91, O81 1.96, O67 1.99, O76 2.11, O54 2.18", "Hf77": "O23 2.00, O51 2.01, O73 2.07, O76 2.15, O53 2.24, O64 2.26", "Hf72": "O23 1.98, O57 1.99, O51 2.07, O65 2.08, F80 2.23, F75 2.34", "Hf70": "F69 1.89, O55 2.01, O78 2.05, O60 2.07, O66 2.11", "Hf24": "O44 2.00, O64 2.01, O25 2.02, O51 2.08, O10 2.11, O79 2.23", "O79": "Hf48 1.99, Hf38 2.20, Hf24 2.23", "Hf38": "O34 1.99, O29 2.05, O10 2.09, O55 2.13, O79 2.20, O83 2.29, O44 2.34"}, "gap_eV": {"r²SCAN+rVV10": 4.35, "HSE06-D3(BJ)": 5.45}, "dipole_e_Å": -0.44, "positions_Å": "Hf24 4.00 3.95 12.77; Hf38 6.21 5.76 11.69; Hf70 7.59 6.55 15.21; Hf72 4.60 1.57 15.97; Hf77 2.01 3.12 15.26; O79 4.14 6.14 12.36; Hf82 1.89 7.03 15.51; F92 3.17 6.84 16.91"}, {"state": "HfF₂(C₂H₅)₂", "formula": "HfC₄H₁₀F₂", "other_starts_relaxed_by_dft_lie_higher_by_eV": [0.01], "bonded_neighbours_Å": {"Hf1": "F2 1.90, F3 1.90, C11 2.19, C4 2.19"}, "bader_charges_e": {"Hf1": 2.46, "F2": -0.71, "F3": -0.71, "C4": -0.47, "C11": -0.47}, "homo_lumo_gap_eV": {"r²SCAN+rVV10": 4.87, "HSE06-D3(BJ)": 5.84}, "positions_Å": "Hf1 7.11 8.91 7.77; F2 6.39 7.69 6.51; F3 6.25 10.59 7.91; C4 7.11 7.90 9.71; C5 8.09 6.72 9.67; H6 6.10 7.55 9.96; H7 7.39 8.60 10.51; H8 7.83 6.00 8.88; H9 8.10 6.15 10.61; H10 9.12 7.04 9.48; C11 9.22 9.29 7.35; C12 9.84 10.02 8.55; H13 9.33 9.89 6.44; H14 9.75 8.35 7.15; H15 9.34 10.97 8.75; H16 10.90 10.26 8.39; H17 9.79 9.43 9.46"}, {"state": "HfF₄", "formula": "HfF₄", "bonded_neighbours_Å": {"Hf1": "F5 1.89, F2 1.89, F4 1.89, F3 1.89"}, "bader_charges_e": {"Hf1": 2.78, "F5": -0.69}}, {"state": "Zn(C₂H₅)₂", "formula": "ZnC₄H₁₀", "bonded_neighbours_Å": {"Zn1": "C2 1.93, C9 1.93"}, "bader_charges_e": {"Zn1": 0.78, "C9": -0.31}}, {"state": "ZnF(C₂H₅)", "formula": "ZnC₂H₅F", "bonded_neighbours_Å": {"Zn1": "F2 1.74, C3 1.90"}, "bader_charges_e": {"Zn1": 0.99, "F2": -0.72, "C3": -0.27}}]}, "run_times": ["r²SCAN+rVV10 relaxation in our DFT code, with the learned potential PET-MAD choosing the steps, 20 runs (92 to 109 atoms): 44 to 365 s each on 16 vCPUs (AMD EPYC, AMD EPYC 9755, Intel Xeon).", "r²SCAN+rVV10 single point in our DFT code, with a search for lower electronic states, 20 runs (92 to 109 atoms): 86 to 293 s each on 16 vCPUs (AMD EPYC, AMD EPYC 9755, Intel Xeon).", "search for low forms with the learned potential PET-MAD and D3(BJ), 6 runs (92 to 109 atoms): 851 to 3,118 s each on 16 vCPUs (AMD EPYC, Intel Xeon).", "search for low forms with the learned potential PET-MAD and D3(BJ), 2 runs (92 to 97 atoms): 1,340 to 1,864 s each on 32 vCPUs (AMD EPYC, Intel Xeon).", "rev-vdW-DF2 single point in our DFT code, with a search for lower electronic states, 5 runs (92 to 109 atoms): 72 to 194 s each on 16 vCPUs (AMD EPYC, AMD EPYC 9755, Intel Xeon, Intel Xeon 6975P-C).", "RPBE single point in our DFT code, with a search for lower electronic states, 5 runs (92 to 109 atoms): 41 to 106 s each on 16 vCPUs (AMD EPYC, AMD EPYC 9755, Intel Xeon 6975P-C).", "HSE06-D3(BJ) single point in our DFT code, with a search for lower electronic states, 2 runs (97 to 103 atoms): 20 to 22 s each on one H100.", "ωB97M-V single point in our DFT code, with a search for lower electronic states, 2 runs (97 to 103 atoms): 52 to 55 s each on one H100.", "HSE06-D3(BJ) single point in our DFT code, with a search for lower electronic states, 2 runs (92 to 109 atoms): 576 to 822 s each on 16 vCPUs (AMD EPYC, AMD EPYC 9755).", "ωB97M-V single point in our DFT code, with a search for lower electronic states, 2 runs (92 to 109 atoms): 1,815 to 2,588 s each on 16 vCPUs (AMD EPYC).", "search for a molecule's low forms with the learned potential OrbMol-v2, 6 runs (2 to 17 atoms): 11 to 43 s each on 8 vCPUs (AMD EPYC, Intel Xeon).", "r²SCAN+rVV10 relaxation of a molecule in our DFT code, with the learned potential OrbMol-v2 choosing the steps, 7 runs (2 to 17 atoms): 12 to 55 s each on 16 vCPUs (AMD EPYC).", "r²SCAN+rVV10 single point of a molecule in our DFT code, with a search for lower electronic states, 7 runs (2 to 17 atoms): 32 to 105 s each on 8 vCPUs (AMD EPYC).", "rev-vdW-DF2 single point of a molecule in our DFT code, with a search for lower electronic states, 6 runs (2 to 17 atoms): 18 to 64 s each on 8 vCPUs (AMD EPYC).", "RPBE single point of a molecule in our DFT code, with a search for lower electronic states, 6 runs (2 to 17 atoms): 9 to 37 s each on 8 vCPUs (AMD EPYC).", "HSE06-D3(BJ) single point of a molecule in our DFT code, with a search for lower electronic states, 2 runs (2 to 8 atoms): 19 to 24 s each on 8 vCPUs (AMD EPYC).", "ωB97M-V single point of a molecule in our DFT code, with a search for lower electronic states, 2 runs (2 to 8 atoms): 65 to 66 s each on 8 vCPUs (AMD EPYC).", "HSE06-D3(BJ) single point in our DFT code, with a search for lower electronic states (92 atoms): 20 s on one H200.", "ωB97M-V single point in our DFT code, with a search for lower electronic states (92 atoms): 46 s on one H200.", "HSE06-D3(BJ) single point of a molecule in our DFT code, with a search for lower electronic states, 4 runs (5 to 17 atoms): 10 to 14 s each on one H200.", "ωB97M-V single point of a molecule in our DFT code, with a search for lower electronic states, 3 runs (9 to 17 atoms): 15 to 20 s each on one H200.", "ωB97M-V single point of a molecule in our DFT code, with a search for lower electronic states (5 atoms): 17 s on one H100."]}